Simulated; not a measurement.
{"formula": "Zr2Ag", "space_group": "C2/m", "property": "relaxed structure and formation energy", "method": {"name": "r²SCAN", "program": "dft", "known_error": "On alloys and other crystals with few anions or none in our tests, it missed measured formation enthalpies by 0.05 eV per atom and volumes by 1.5% on average. Its competing phases and elements may have used any of our builds. Put on one zero, their energies agreed within 0.13 meV per atom in nine of ten, but about one magnetic run in fifty ended in another state."}, "notes": ["A learned potential took the relaxation's first steps, and DFT finished it. No distortion of lower symmetry was looked for, except any that an order of spins or orbitals brings, so the crystal may be unstable against one.", "The hull is built from a list of measured and predicted phases of these elements, in the same method. Most of those were relaxed by a learned potential and then loosely by DFT, which in a few left the potential's cell as it was.", "In our tests the cohesive energies of 22 transition metals missed by 0.4 eV per atom on average, and a compound carries its elements' errors in proportion.", "The states at the Fermi level are averaged over about 0.1 eV.", "A label such as Zr1 counts that element's sites, in the structure's order.", "The formation energy is relative to ω-Zr (lower in r²SCAN than its usual form) and fcc Ag."], "values": {"formation_energy_eV_per_atom": -0.017, "energy_above_hull_meV_per_atom": 81, "cohesive_energy_eV_per_atom": 4.77, "band_gap_eV": 0.0, "states_at_fermi_level_per_eV_per_atom": 0.8, "unenhanced_sommerfeld_coefficient_mJ_per_K2_per_mol_of_atoms": 1.88, "density_g_per_cm3": 7.57, "volume_Å3_per_atom": 21.22, "magnetic_order": "none", "dimensions_of_bonding": 3, "is_polar": false, "nearest_neighbours_Å": {"Ag–Ag": 2.93, "Zr–Ag": 2.95}, "neighbours": {"Zr1": "4 Ag (2 at 2.97 and 2 at 3.14 Å) and 9 Zr at 3.07 to 3.55 Å", "Zr2": "3 Ag (1 at 2.95 and 2 at 2.97 Å) and 9 Zr at 3.07 to 3.55 Å", "Ag": "4 Ag (2 at 2.93 and 2 at 3.30 Å) and 7 Zr (1 at 2.95, 4 at 2.97 and 2 at 3.14 Å)"}, "lowest_mixture_of_other_formulas": [{"formula": "ZrAg", "space_group": "P4/nmm", "share_of_atoms": 0.667, "formation_energy_eV_per_atom": -0.123, "structure_is_from": "the Materials Project"}, {"formula": "Zr", "share_of_atoms": 0.333}], "energy_above_that_mixture_meV_per_atom": 65}, "measured": ["Measured on Zr2Ag (I4/mmm): volume 21.08 Å³/atom (diffraction)."], "structure": {"cell": {"a": 12.146, "b": 3.299, "c": 6.578, "beta": 105.01}, "sites": [["Zr", "4i", 0.0206, 0, 0.2656], ["Zr", "4i", 0.3232, 0, 0.3822], ["Ag", "4i", 0.336, 0, 0.9402]], "relaxed_in": "r²SCAN", "before_relaxation": {"source": "a calculated one from the Alexandria database", "space_group": "C2/m", "cell": {"a": 12.211, "b": 3.294, "c": 6.637, "beta": 105.25}, "sites": [["Zr", "4i", 0.02, 0, 0.2673], ["Zr", "4i", 0.3231, 0, 0.3834], ["Ag", "4i", 0.3376, 0, 0.9415]]}}, "notes_on_the_results": {"notes": ["The crystal lies 81 meV per atom above another structure of this formula, a measured one (COD 1509570) in space group I4/mmm. That structure has a formation energy of −0.097 eV per atom and 21.3 Å³ per atom, and is listed with 3 atoms in its primitive cell. On its own mesh of k-points, that structure's gap is zero in r²SCAN.", "No lower state came from starting with parallel or opposed spins."]}, "run_times": {"relaxation_and_ground_state": ["The learned potential PET-MAD, first guess at the structure, which DFT may not use (6 atoms): 8 s on 4 vCPUs (AMD EPYC).", "r²SCAN single point, 9 runs (6 atoms): from 17 s (80 k-points, spin-polarised) to 43 s (288 k-points, spin-polarised, light settings) on 4 vCPUs (Intel Xeon), summing to 4.9 min.", "r²SCAN single point, 2 runs (12 atoms, 144 k-points, spin-polarised, light settings): 12 to 19 s each on 16 vCPUs (Intel Xeon).", "r²SCAN relaxation (6 atoms, 288 k-points, 6 steps): 6 s on 16 vCPUs (AMD EPYC).", "r²SCAN single point with band energies (6 atoms, 392 k-points, bands at 501 k-points): 10 s on 16 vCPUs (Intel Xeon).", "Together these used 33 vCPU-minutes."]}}